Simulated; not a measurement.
{"pair": "H–Sr", "atomic_numbers": [1, 38], "series": ["Short-range repulsion between H and another atom", "Short-range repulsion between Sr and another atom"], "about": "The energy of two neutral atoms as they're pushed together, over that of the separate atoms in the same method. It sets how an ion scatters and slows in plasma etching, sputtering and implantation. Each value is that of the lowest electronic state found with the nuclei at rest. A real collision can be too fast to stay in that state, and can eject electrons, and in a solid the neighbours change the last few eV.", "method": "All-electron calculations in PySCF, spin-unrestricted, with scalar relativity (spin-free X2C), Gaussian nuclei, density fitting and no spin–orbit coupling. The basis is Dyall's uncontracted all-electron triple-zeta one, to which we added even-tempered diffuse functions, and d and f functions in its gaps. It has no counterpoise correction. Of the functionals, r²SCAN is the main one, and only ωB97M-V has a term for dispersion.", "search": "At each distance r²SCAN searched the spins and the numbers of filled σ, π, δ and φ orbitals, in the like double-zeta basis, with real orbitals and the symmetry C2v. It moved one electron at a time, tried the neighbouring distances' configurations and orbitals, and tried opposite spins on the two atoms. The other methods ranked up to twelve of its configurations within 2 eV of its lowest, in that basis. Its own lowest few and each of theirs were then run in the triple-zeta basis, where each method gives its lowest. They all start from r²SCAN's orbitals, so they can miss a state that it puts higher or lacks, as where Hartree–Fock would part the two spins further, or slide into another of the same symmetry. No solution's stability was tested, so one may be a saddle point, and too high. For each free atom, up to eight within 2 eV were run in every method. A d-block atom was also run from every high-spin filling of its s and d orbitals, and of their hybrids. Under about 100 eV, Hartree–Fock then made a like search of its own for the pair, and gives the lower of its two results. MP2 and CCSD(T) weren't run on that search's states.", "correlated_methods": "CCSD(T) is unrestricted MP2 in the triple-zeta basis, plus the difference between CCSD(T) and MP2 in the double-zeta one, without its highest empty orbitals. For the pair it's the lowest over the configurations that are lowest in r²SCAN, ωB97M-V or MP2. A run with an amplitude over 0.6 has broken down, and isn't counted, for the pair or for an atom. CCSD(T) also needs the same Hartree–Fock determinant in both bases. So under 100 eV it isn't given where a jump in the difference between their MP2 correlation energies suggests otherwise, as at about 0.2% of points. MP2 and CCSD(T) correlate the outer 29 of the 39 electrons, and are given only at distances where a gap still lies between those and the rest. In MP2 tests of four heavy pairs that freeze shallow shells, that raised the repulsion by up to 4% at 20 to 110 eV, and by up to 16% at a few eV.", "formulas": "ZBL, Kr–C and Molière aren't calculations of this pair. They're the general screened Coulomb formulas that simulators of sputtering and implantation use, with the last two on Firsov's screening length, as in SDTrimSP's manual (Mutzke et al., report IPP 2019-02).", "numerical_checks": "A sample of 89 pairs was searched again, about twice as widely. Atoms with open d shells are the hardest to search, and there is one such atom in 39 of those pairs, and two in 14. Of the sample's 1845 distances, the second search was over 0.05 eV lower at 5 (at worst by 0.08 eV, for Mg–La at 2.2 Å, or 4% of its energy of 2.11 eV), and the first at 4 (at worst by 0.12 eV, for Br–Zr at 2 Å, or 7.1% of its energy of -1.67 eV). At 24 test geometries of 12 pairs, a much finer grid, exact integrals on the same density, and dropping fewer nearly dependent functions each moved r²SCAN's repulsion by at most 0.004 eV, and at most 0.7%.", "lab_check": "This sort of pair hasn't been checked against measurements, which we have only for pairs of noble gases. Pairs of noble gases missed our check against 26 curves of 14 pairs, which were fitted to the scattering of fast beams between 1954 and 1974, and mostly come from one review (Leonas, Sov. Phys. Usp. 15, 266 (1973)). At the middles of those curves, from 0.4 to 78 eV, r²SCAN's closest approach is off by a mean 5.4% (the mark was 5%, the signed mean is +3.7% and the worst 13%), CCSD(T)'s by 5.4% and the ZBL formula's by 9.7%. In its changes between pairs, of a mean 0.61 Å, r²SCAN is off by 21% (the mark was a third), with the right sign in 219 of the 222 over 0.1 Å.", "doubts": ["Some of these results are doubtful; see the notes after them."], "free_atoms_in_r²SCAN": {"H": {"spin": 1, "highest_filled_level_eV": -8.03}, "Sr": {"spin": 0, "highest_filled_level_eV": -3.58}}, "energies_eV": [{"distance_Å": 0.05, "r²SCAN": 7320.3, "LDA": 7320.5, "PBE0": 7320.5, "ωB97M-V": 7320.8, "Hartree–Fock": 7321.9, "MP2": 7321.0, "CCSD(T)": 7320.8, "ZBL": 7590.2, "Kr–C": 7613.9, "Molière": 7241.5}, {"distance_Å": 0.07, "r²SCAN": 4588.4, "LDA": 4588.2, "PBE0": 4588.4, "ωB97M-V": 4588.6, "Hartree–Fock": 4589.8, "MP2": 4588.8, "CCSD(T)": 4588.7, "ZBL": 4787.7, "Kr–C": 4783.1, "Molière": 4552.1}, {"distance_Å": 0.1, "r²SCAN": 2695.5, "LDA": 2695.0, "PBE0": 2695.4, "ωB97M-V": 2695.7, "Hartree–Fock": 2696.9, "MP2": 2695.9, "CCSD(T)": 2695.7, "ZBL": 2825.2, "Kr–C": 2803.1, "Molière": 2676.0}, {"distance_Å": 0.125, "r²SCAN": 1879.3, "LDA": 1878.8, "PBE0": 1879.2, "ωB97M-V": 1879.5, "Hartree–Fock": 1880.6, "MP2": 1879.6, "CCSD(T)": 1879.4, "ZBL": 1981.4, "Kr–C": 1956.7, "Molière": 1871.6}, {"distance_Å": 0.15, "r²SCAN": 1367.5, "LDA": 1367.1, "PBE0": 1367.5, "ωB97M-V": 1367.7, "Hartree–Fock": 1368.8, "MP2": 1367.8, "CCSD(T)": 1367.5, "ZBL": 1457.9, "Kr–C": 1435.4, "Molière": 1374.9}, {"distance_Å": 0.2, "r²SCAN": 790.3, "LDA": 790.1, "PBE0": 790.4, "ωB97M-V": 790.5, "Hartree–Fock": 791.5, "MP2": 790.5, "CCSD(T)": 790.2, "ZBL": 866.0, "Kr–C": 851.9, "Molière": 819.2}, {"distance_Å": 0.25, "r²SCAN": 501.9, "LDA": 501.7, "PBE0": 502.1, "ωB97M-V": 502.2, "Hartree–Fock": 503.2, "MP2": 502.2, "CCSD(T)": 501.9, "ZBL": 557.1, "Kr–C": 550.5, "Molière": 534.0}, {"distance_Å": 0.3, "r²SCAN": 344.0, "LDA": 343.5, "PBE0": 344.1, "ωB97M-V": 344.2, "Hartree–Fock": 345.4, "MP2": 344.2, "CCSD(T)": 344.1, "ZBL": 377.9, "Kr–C": 376.0, "Molière": 370.3}, {"distance_Å": 0.35, "r²SCAN": 248.8, "LDA": 248.2, "PBE0": 248.9, "ωB97M-V": 249.1, "Hartree–Fock": 250.5, "MP2": 249.2, "CCSD(T)": 249.0, "ZBL": 266.3, "Kr–C": 267.0, "Molière": 268.6}, {"distance_Å": 0.4, "r²SCAN": 185.9, "LDA": 185.3, "PBE0": 186.1, "ωB97M-V": 186.3, "Hartree–Fock": 187.7, "MP2": 186.4, "CCSD(T)": 186.3, "ZBL": 193.4, "Kr–C": 195.1, "Molière": 201.5}, {"distance_Å": 0.45, "r²SCAN": 141.4, "LDA": 140.8, "PBE0": 141.6, "ωB97M-V": 141.8, "Hartree–Fock": 143.2, "MP2": 141.9, "CCSD(T)": 141.8, "ZBL": 143.8, "Kr–C": 145.8, "Molière": 155.1}, {"distance_Å": 0.5, "r²SCAN": 108.6, "LDA": 108.0, "PBE0": 108.8, "ωB97M-V": 108.9, "Hartree–Fock": 110.4, "MP2": 109.1, "CCSD(T)": 109.0, "ZBL": 109.1, "Kr–C": 111.0, "Molière": 121.7}, {"distance_Å": 0.6, "r²SCAN": 65.42, "LDA": 65.03, "PBE0": 65.64, "ωB97M-V": 65.76, "Hartree–Fock": 67.13, "MP2": 66.02, "CCSD(T)": 65.91, "ZBL": 65.86, "Kr–C": 67.27, "Molière": 78.21}, {"distance_Å": 0.7, "r²SCAN": 40.73, "LDA": 40.46, "PBE0": 40.96, "ωB97M-V": 41.1, "Hartree–Fock": 42.38, "MP2": 41.4, "CCSD(T)": 41.28, "ZBL": 41.8, "Kr–C": 42.68, "Molière": 52.27}, {"distance_Å": 0.8, "r²SCAN": 26.36, "LDA": 26.15, "PBE0": 26.58, "ωB97M-V": 26.75, "Hartree–Fock": 27.96, "MP2": 27.21, "CCSD(T)": 26.99, "ZBL": 27.55, "Kr–C": 28.08, "Molière": 35.86}, {"distance_Å": 0.9, "r²SCAN": 17.34, "LDA": 17.17, "PBE0": 17.61, "ωB97M-V": 17.89, "Hartree–Fock": 18.98, "MP2": 18.24, "CCSD(T)": 18.05, "ZBL": 18.69, "Kr–C": 19.01, "Molière": 25.06}, {"distance_Å": 1.0, "r²SCAN": 11.46, "LDA": 11.29, "PBE0": 11.73, "ωB97M-V": 12.04, "Hartree–Fock": 13.11, "MP2": 12.31, "CCSD(T)": 12.17, "ZBL": 12.98, "Kr–C": 13.18, "Molière": 17.75}, {"distance_Å": 1.1, "r²SCAN": 7.478, "LDA": 7.318, "PBE0": 7.74, "ωB97M-V": 8.057, "Hartree–Fock": 9.071, "MP2": 8.297, "CCSD(T)": 8.183, "ZBL": 9.189, "Kr–C": 9.309, "Molière": 12.71}, {"distance_Å": 1.2, "r²SCAN": 4.669, "LDA": 4.53, "PBE0": 4.926, "ωB97M-V": 5.227, "Hartree–Fock": 6.163, "MP2": 5.457, "CCSD(T)": 5.352, "ZBL": 6.609, "Kr–C": 6.679, "Molière": 9.182}, {"distance_Å": 1.3, "r²SCAN": 2.631, "LDA": 2.522, "PBE0": 2.886, "ωB97M-V": 3.16, "Hartree–Fock": 4.003, "MP2": 3.386, "CCSD(T)": 3.28, "ZBL": 4.819, "Kr–C": 4.853, "Molière": 6.68}, {"distance_Å": 1.4, "r²SCAN": 1.135, "LDA": 1.061, "PBE0": 1.391, "ωB97M-V": 1.632, "Hartree–Fock": 2.379, "MP2": 1.857, "CCSD(T)": 1.745, "ZBL": 3.557, "Kr–C": 3.563, "Molière": 4.889}, {"distance_Å": 1.5, "r²SCAN": 0.043, "LDA": 0.001, "PBE0": 0.298, "ωB97M-V": 0.506, "Hartree–Fock": 1.161, "MP2": 0.729, "CCSD(T)": 0.61, "ZBL": 2.655, "Kr–C": 2.638, "Molière": 3.596}, {"distance_Å": 1.6, "r²SCAN": -0.745, "LDA": -0.756, "PBE0": -0.49, "ωB97M-V": -0.31, "Hartree–Fock": 0.258, "MP2": -0.091, "CCSD(T)": -0.217, "ZBL": 2.001, "Kr–C": 1.967, "Molière": 2.658}], "closest_approach": {"about": "The turning point of a head-on collision with that energy in the centre-of-mass frame, by interpolating each method's energies.", "values": [{"energy_eV": 1, "distance_Å": {"r²SCAN": 1.411, "LDA": 1.405, "PBE0": 1.432, "ωB97M-V": 1.453, "Hartree–Fock": 1.514, "MP2": 1.475, "CCSD(T)": 1.463, "ZBL": 1.861, "Kr–C": 1.838, "Molière": 1.932}, "formulas'_errors_in_%_of_r²SCAN's_distance": {"ZBL": 31.9, "Kr–C": 30.3, "Molière": 36.9}, "of_the_methods_but_Hartree–Fock": {"spread_in_%_of_r²SCAN's_distance": 4.9, "against_ZBL": "all stop the atoms closer together"}}, {"energy_eV": 3, "distance_Å": {"r²SCAN": 1.279, "LDA": 1.273, "PBE0": 1.294, "ωB97M-V": 1.309, "Hartree–Fock": 1.359, "MP2": 1.323, "CCSD(T)": 1.316, "ZBL": 1.458, "Kr–C": 1.457, "Molière": 1.56}, "formulas'_errors_in_%_of_r²SCAN's_distance": {"ZBL": 13.9, "Kr–C": 13.9, "Molière": 21.9}, "of_the_methods_but_Hartree–Fock": {"spread_in_%_of_r²SCAN's_distance": 3.9, "against_ZBL": "all stop the atoms closer together"}}, {"energy_eV": 10, "distance_Å": {"r²SCAN": 1.033, "LDA": 1.029, "PBE0": 1.039, "ωB97M-V": 1.047, "Hartree–Fock": 1.074, "MP2": 1.053, "CCSD(T)": 1.05, "ZBL": 1.075, "Kr–C": 1.079, "Molière": 1.174}, "formulas'_errors_in_%_of_r²SCAN's_distance": {"ZBL": 4.1, "Kr–C": 4.5, "Molière": 13.7}, "of_the_methods_but_Hartree–Fock": {"spread_in_%_of_r²SCAN's_distance": 2.4, "against_ZBL": "all stop the atoms closer together"}}, {"energy_eV": 30, "distance_Å": {"r²SCAN": 0.77, "LDA": 0.768, "PBE0": 0.771, "ωB97M-V": 0.773, "Hartree–Fock": 0.782, "MP2": 0.776, "CCSD(T)": 0.775, "ZBL": 0.779, "Kr–C": 0.784, "Molière": 0.849}, "formulas'_errors_in_%_of_r²SCAN's_distance": {"ZBL": 1.2, "Kr–C": 1.8, "Molière": 10.3}, "of_the_methods_but_Hartree–Fock": {"spread_in_%_of_r²SCAN's_distance": 1.1, "against_ZBL": "all stop the atoms closer together"}}, {"energy_eV": 100, "distance_Å": {"r²SCAN": 0.516, "LDA": 0.515, "PBE0": 0.516, "ωB97M-V": 0.516, "Hartree–Fock": 0.519, "MP2": 0.517, "CCSD(T)": 0.517, "ZBL": 0.516, "Kr–C": 0.52, "Molière": 0.543}, "formulas'_errors_in_%_of_r²SCAN's_distance": {"ZBL": 0.1, "Kr–C": 0.8, "Molière": 5.3}, "of_the_methods_but_Hartree–Fock": {"spread_in_%_of_r²SCAN's_distance": 0.4, "against_ZBL": "they disagree on the sign"}}, {"energy_eV": 300, "distance_Å": {"r²SCAN": 0.3203, "LDA": 0.3201, "PBE0": 0.3204, "ωB97M-V": 0.3205, "Hartree–Fock": 0.3211, "MP2": 0.3205, "CCSD(T)": 0.3204, "ZBL": 0.3324, "Kr–C": 0.3324, "Molière": 0.3321}, "formulas'_errors_in_%_of_r²SCAN's_distance": {"ZBL": 3.8, "Kr–C": 3.8, "Molière": 3.7}, "of_the_methods_but_Hartree–Fock": {"spread_in_%_of_r²SCAN's_distance": 0.1, "against_ZBL": "all stop the atoms closer together"}}, {"energy_eV": 1000, "distance_Å": {"r²SCAN": 0.1773, "LDA": 0.1772, "PBE0": 0.1773, "ωB97M-V": 0.1773, "Hartree–Fock": 0.1774, "MP2": 0.1773, "CCSD(T)": 0.1773, "ZBL": 0.1852, "Kr–C": 0.1835, "Molière": 0.1795}, "formulas'_errors_in_%_of_r²SCAN's_distance": {"ZBL": 4.5, "Kr–C": 3.5, "Molière": 1.2}, "of_the_methods_but_Hartree–Fock": {"spread_in_%_of_r²SCAN's_distance": 0.0, "against_ZBL": "all stop the atoms closer together"}}, {"energy_eV": 3000, "distance_Å": {"r²SCAN": 0.0933, "LDA": 0.0933, "PBE0": 0.0933, "ωB97M-V": 0.0933, "Hartree–Fock": 0.0933, "MP2": 0.0933, "CCSD(T)": 0.0933, "ZBL": 0.0962, "Kr–C": 0.0957, "Molière": 0.0929}, "formulas'_errors_in_%_of_r²SCAN's_distance": {"ZBL": 3.1, "Kr–C": 2.6, "Molière": -0.5}, "of_the_methods_but_Hartree–Fock": {"spread_in_%_of_r²SCAN's_distance": 0.0, "against_ZBL": "all stop the atoms closer together"}}]}, "momentum_transfer_cross_section": {"about": "The classical scattering integral of 1 − cos θ over the impact area, at that energy in the centre-of-mass frame, by our own quadrature. A calculated curve counts only where it's positive, so the pair's attraction is left out. The nuclear stopping is the energy that the moving atom loses to one at rest, integrated over the impact area, and so is that area times half its loss in a head-on collision. It's for the elements' mean masses, and leaves out electronic stopping.", "values": [{"energy_eV": 100, "area_Å²": {"r²SCAN": 1.12, "LDA": 1.11, "PBE0": 1.12, "ωB97M-V": 1.12, "Hartree–Fock": 1.14, "MP2": 1.12, "CCSD(T)": 1.12, "ZBL": 1.11, "Kr–C": 1.13, "Molière": 1.28}, "formulas'_errors_in_%_of_r²SCAN's_area": {"ZBL": -0.3, "Kr–C": 1.2, "Molière": 14.9}, "nuclear_stopping": {"H on Sr": {"energy_in_the_laboratory_eV": 101, "eV_Å²": {"r²SCAN": 2.54, "ZBL": 2.53}}, "Sr on H": {"energy_in_the_laboratory_eV": 8792, "eV_Å²": {"r²SCAN": 221.0, "ZBL": 220.0}}}}, {"energy_eV": 300, "area_Å²": {"r²SCAN": 0.479, "LDA": 0.478, "PBE0": 0.479, "ωB97M-V": 0.479, "Hartree–Fock": 0.483, "MP2": 0.48, "CCSD(T)": 0.479, "ZBL": 0.492, "Kr–C": 0.496, "Molière": 0.519}, "formulas'_errors_in_%_of_r²SCAN's_area": {"ZBL": 2.6, "Kr–C": 3.5, "Molière": 8.3}, "nuclear_stopping": {"H on Sr": {"energy_in_the_laboratory_eV": 303, "eV_Å²": {"r²SCAN": 3.27, "ZBL": 3.36}}, "Sr on H": {"energy_in_the_laboratory_eV": 26377, "eV_Å²": {"r²SCAN": 284.0, "ZBL": 292.0}}}}, {"energy_eV": 1000, "area_Å²": {"r²SCAN": 0.156, "LDA": 0.156, "PBE0": 0.156, "ωB97M-V": 0.156, "Hartree–Fock": 0.157, "MP2": 0.156, "CCSD(T)": 0.156, "ZBL": 0.17, "Kr–C": 0.169, "Molière": 0.165}, "formulas'_errors_in_%_of_r²SCAN's_area": {"ZBL": 8.9, "Kr–C": 7.9, "Molière": 5.4}, "nuclear_stopping": {"H on Sr": {"energy_in_the_laboratory_eV": 1012, "eV_Å²": {"r²SCAN": 3.55, "ZBL": 3.87}}, "Sr on H": {"energy_in_the_laboratory_eV": 87925, "eV_Å²": {"r²SCAN": 309.0, "ZBL": 337.0}}}}, {"energy_eV": 3000, "area_Å²": {"r²SCAN": 0.0493, "LDA": 0.0493, "PBE0": 0.0493, "ωB97M-V": 0.0493, "Hartree–Fock": 0.0494, "MP2": 0.0493, "CCSD(T)": 0.0493, "ZBL": 0.053, "Kr–C": 0.0522, "Molière": 0.0498}, "formulas'_errors_in_%_of_r²SCAN's_area": {"ZBL": 7.4, "Kr–C": 5.9, "Molière": 0.9}, "nuclear_stopping": {"H on Sr": {"energy_in_the_laboratory_eV": 3035, "eV_Å²": {"r²SCAN": 3.37, "ZBL": 3.62}}, "Sr on H": {"energy_in_the_laboratory_eV": 263774, "eV_Å²": {"r²SCAN": 293.0, "ZBL": 314.0}}}}]}, "electronic_states": {"about": "In r²SCAN. The screening is the energy as a share of the bare nuclei's repulsion. The spin is the excess of electrons with one spin over those with the other, or 2S. Where S² is well over S(S + 1), the determinant mixes several spin states, and its spin needn't be the true ground state's. Other methods' spins are given where their lowest configuration's differs. A dipole is positive if the second atom's end is. The next configuration's energy is over the lowest's, and is given only where one that was run lies within 1 eV. It has to differ in its numbers of σ, π, δ or φ electrons, or of doubly filled orbitals.", "values": [{"distance_Å": 0.05, "screening": 0.669, "electrons": "18 σ, 17 π, 4 δ", "spin": 1, "S²": 1.25, "highest_filled_level_eV": -3.31, "dipole_D": 0.4, "next_configuration_eV": 0.08, "starts_tried": 18}, {"distance_Å": 0.07, "screening": 0.587, "electrons": "18 σ, 17 π, 4 δ", "spin": 1, "S²": 1.28, "highest_filled_level_eV": -3.34, "dipole_D": 0.35, "next_configuration_eV": 0.0, "starts_tried": 19}, {"distance_Å": 0.1, "screening": 0.493, "electrons": "19 σ, 16 π, 4 δ", "spin": 1, "S²": 0.75, "highest_filled_level_eV": -3.84, "dipole_D": 0.32, "next_configuration_eV": 0.22, "starts_tried": 18}, {"distance_Å": 0.125, "screening": 0.429, "electrons": "19 σ, 16 π, 4 δ", "spin": 1, "S²": 0.75, "highest_filled_level_eV": -3.85, "dipole_D": 0.3, "next_configuration_eV": 0.36, "starts_tried": 14}, {"distance_Å": 0.15, "screening": 0.375, "electrons": "19 σ, 16 π, 4 δ", "spin": 1, "S²": 0.75, "highest_filled_level_eV": -3.88, "dipole_D": 0.29, "next_configuration_eV": 0.41, "starts_tried": 14}, {"distance_Å": 0.2, "screening": 0.289, "electrons": "19 σ, 16 π, 4 δ", "spin": 1, "S²": 0.76, "highest_filled_level_eV": -3.82, "dipole_D": 0.32, "next_configuration_eV": 0.34, "starts_tried": 14}, {"distance_Å": 0.25, "screening": 0.229, "electrons": "19 σ, 16 π, 4 δ", "spin": 1, "S²": 0.75, "highest_filled_level_eV": -3.78, "dipole_D": 0.39, "next_configuration_eV": 0.23, "starts_tried": 18}, {"distance_Å": 0.3, "screening": 0.189, "electrons": "19 σ, 16 π, 4 δ", "spin": 1, "S²": 0.75, "highest_filled_level_eV": -3.76, "dipole_D": 0.48, "next_configuration_eV": 0.22, "starts_tried": 18}, {"distance_Å": 0.35, "screening": 0.159, "electrons": "19 σ, 16 π, 4 δ", "spin": 1, "S²": 0.75, "highest_filled_level_eV": -3.76, "dipole_D": 0.57, "next_configuration_eV": 0.35, "starts_tried": 14}, {"distance_Å": 0.4, "screening": 0.136, "electrons": "19 σ, 16 π, 4 δ", "spin": 1, "S²": 0.75, "highest_filled_level_eV": -3.75, "dipole_D": 0.64, "next_configuration_eV": 0.58, "starts_tried": 14}, {"distance_Å": 0.45, "screening": 0.116, "electrons": "19 σ, 16 π, 4 δ", "spin": 1, "S²": 0.76, "highest_filled_level_eV": -3.71, "dipole_D": 0.69, "next_configuration_eV": 0.85, "starts_tried": 14}, {"distance_Å": 0.5, "screening": 0.0992, "electrons": "19 σ, 16 π, 4 δ", "spin": 1, "S²": 0.76, "highest_filled_level_eV": -3.68, "dipole_D": 0.76, "starts_tried": 15}, {"distance_Å": 0.6, "screening": 0.0717, "electrons": "19 σ, 16 π, 4 δ", "spin": 1, "S²": 0.76, "highest_filled_level_eV": -3.65, "dipole_D": 1.04, "starts_tried": 14}, {"distance_Å": 0.7, "screening": 0.0521, "electrons": "19 σ, 16 π, 4 δ", "spin": 1, "S²": 0.76, "highest_filled_level_eV": -3.6, "dipole_D": 1.35, "starts_tried": 14}, {"distance_Å": 0.8, "screening": 0.0385, "electrons": "19 σ, 16 π, 4 δ", "spin": 1, "S²": 0.76, "highest_filled_level_eV": -3.28, "dipole_D": 1.42, "starts_tried": 14}, {"distance_Å": 0.9, "screening": 0.0285, "electrons": "19 σ, 16 π, 4 δ", "spin": 1, "S²": 0.76, "highest_filled_level_eV": -3.28, "dipole_D": 0.67, "starts_tried": 13}, {"distance_Å": 1.0, "screening": 0.0209, "electrons": "19 σ, 16 π, 4 δ", "spin": 1, "S²": 0.75, "highest_filled_level_eV": -3.17, "dipole_D": 0.96, "starts_tried": 13}, {"distance_Å": 1.1, "screening": 0.015, "electrons": "19 σ, 16 π, 4 δ", "spin": 1, "S²": 0.75, "highest_filled_level_eV": -3.03, "dipole_D": 1.1, "starts_tried": 10}, {"distance_Å": 1.2, "screening": 0.0102, "electrons": "19 σ, 16 π, 4 δ", "spin": 1, "S²": 0.75, "highest_filled_level_eV": -2.95, "dipole_D": 1.21, "starts_tried": 9}, {"distance_Å": 1.3, "screening": 0.00625, "electrons": "19 σ, 16 π, 4 δ", "spin": 1, "S²": 0.75, "highest_filled_level_eV": -2.92, "dipole_D": 1.31, "starts_tried": 8}, {"distance_Å": 1.4, "screening": 0.00291, "electrons": "19 σ, 16 π, 4 δ", "spin": 1, "S²": 0.75, "highest_filled_level_eV": -2.93, "dipole_D": 1.42, "starts_tried": 8}, {"distance_Å": 1.5, "screening": 0.000117, "electrons": "19 σ, 16 π, 4 δ", "spin": 1, "S²": 0.75, "highest_filled_level_eV": -2.96, "dipole_D": 1.56, "starts_tried": 8}, {"distance_Å": 1.6, "screening": -0.00218, "electrons": "19 σ, 16 π, 4 δ", "spin": 1, "S²": 0.75, "highest_filled_level_eV": -3.0, "dipole_D": 1.74, "starts_tried": 8}]}, "convergence_with_the_basis": [{"distance_Å": 0.1, "r²SCAN_eV": {"double_zeta": 2697.0, "triple_zeta": 2695.5, "quadruple_zeta": 2695.4}, "triple_over_quadruple_in_%": 0.0}, {"distance_Å": 0.3, "r²SCAN_eV": {"double_zeta": 344.5, "triple_zeta": 344.0, "quadruple_zeta": 343.8}, "triple_over_quadruple_in_%": 0.0}, {"distance_Å": 0.8, "r²SCAN_eV": {"double_zeta": 26.55, "triple_zeta": 26.36, "quadruple_zeta": 26.31}, "triple_over_quadruple_in_%": 0.2}, {"distance_Å": 1.3, "r²SCAN_eV": {"double_zeta": 2.704, "triple_zeta": 2.631, "quadruple_zeta": 2.62}, "triple_over_quadruple_in_%": 0.4}], "against_VASP": {"about": "How close VASP's PAW files can come. These are other runs than those above: r²SCAN without spin and with Fermi smearing of 0.3 eV, for the pair and its atoms, so that both codes treat spin and occupations alike. The values are free energies. VASP had its PBE-made files, a cubic box of 11 Å and the stated cutoff. Its error is against PySCF with all electrons, and includes those of its frozen cores, its overlapping spheres, its cutoff and its box, and that of PySCF's basis. The box's reached 3.5% in tests with Cs, at 3 eV. VASP's error is given as a percentage only where the all-electron repulsion is over 3 eV. A null is a run that didn't converge or finish, as VASP's may not where its spheres overlap far.", "values": [{"distance_Å": 0.4, "all_electrons_eV": 185.2, "VASP_eV": {"H and Sr_sv at 400 eV": 145.1, "H_h_GW and Sr_sv_GW at 900 eV": 154.6}, "error_in_%": {"H and Sr_sv at 400 eV": -21.7, "H_h_GW and Sr_sv_GW at 900 eV": -16.5}}, {"distance_Å": 0.45, "all_electrons_eV": 140.7, "VASP_eV": {"H and Sr_sv at 400 eV": 115.9, "H_h_GW and Sr_sv_GW at 900 eV": 122.8}, "error_in_%": {"H and Sr_sv at 400 eV": -17.6, "H_h_GW and Sr_sv_GW at 900 eV": -12.7}}, {"distance_Å": 0.5, "all_electrons_eV": 107.9, "VASP_eV": {"H and Sr_sv at 400 eV": 94.09, "H_h_GW and Sr_sv_GW at 900 eV": 97.8}, "error_in_%": {"H and Sr_sv at 400 eV": -12.8, "H_h_GW and Sr_sv_GW at 900 eV": -9.3}}, {"distance_Å": 0.6, "all_electrons_eV": 64.65, "VASP_eV": {"H and Sr_sv at 400 eV": 63.1, "H_h_GW and Sr_sv_GW at 900 eV": 62.28}, "error_in_%": {"H and Sr_sv at 400 eV": -2.4, "H_h_GW and Sr_sv_GW at 900 eV": -3.7}}, {"distance_Å": 0.7, "all_electrons_eV": 39.9, "VASP_eV": {"H and Sr_sv at 400 eV": 42.28, "H_h_GW and Sr_sv_GW at 900 eV": 39.9}, "error_in_%": {"H and Sr_sv at 400 eV": 6.0, "H_h_GW and Sr_sv_GW at 900 eV": 0.0}}, {"distance_Å": 0.8, "all_electrons_eV": 25.37, "VASP_eV": {"H and Sr_sv at 400 eV": 28.09, "H_h_GW and Sr_sv_GW at 900 eV": 25.83}, "error_in_%": {"H and Sr_sv at 400 eV": 10.7, "H_h_GW and Sr_sv_GW at 900 eV": 1.8}}, {"distance_Å": 0.9, "all_electrons_eV": 16.41, "VASP_eV": {"H and Sr_sv at 400 eV": 18.34, "H_h_GW and Sr_sv_GW at 900 eV": 16.79}, "error_in_%": {"H and Sr_sv at 400 eV": 11.7, "H_h_GW and Sr_sv_GW at 900 eV": 2.3}}, {"distance_Å": 1.0, "all_electrons_eV": 10.57, "VASP_eV": {"H and Sr_sv at 400 eV": 11.69, "H_h_GW and Sr_sv_GW at 900 eV": 10.79}, "error_in_%": {"H and Sr_sv at 400 eV": 10.6, "H_h_GW and Sr_sv_GW at 900 eV": 2.1}}, {"distance_Å": 1.1, "all_electrons_eV": 6.588, "VASP_eV": {"H and Sr_sv at 400 eV": 7.163, "H_h_GW and Sr_sv_GW at 900 eV": 6.677}, "error_in_%": {"H and Sr_sv at 400 eV": 8.7, "H_h_GW and Sr_sv_GW at 900 eV": 1.4}}, {"distance_Å": 1.2, "all_electrons_eV": 3.772, "VASP_eV": {"H and Sr_sv at 400 eV": 4.059, "H_h_GW and Sr_sv_GW at 900 eV": 3.796}, "error_in_%": {"H and Sr_sv at 400 eV": 7.6, "H_h_GW and Sr_sv_GW at 900 eV": 0.6}}, {"distance_Å": 1.3, "all_electrons_eV": 1.728, "VASP_eV": {"H and Sr_sv at 400 eV": 1.881, "H_h_GW and Sr_sv_GW at 900 eV": 1.733}}, {"distance_Å": 1.4, "all_electrons_eV": 0.228, "VASP_eV": {"H and Sr_sv at 400 eV": 0.323, "H_h_GW and Sr_sv_GW at 900 eV": 0.232}}, {"distance_Å": 1.5, "all_electrons_eV": -0.868, "VASP_eV": {"H and Sr_sv at 400 eV": -0.803, "H_h_GW and Sr_sv_GW at 900 eV": -0.862}}]}, "notes_on_the_results": {"doubts": ["At 0.8 Å a coupled-cluster amplitude is over 0.25, so one determinant describes the pair poorly, and MP2 and CCSD(T) are less sure there."]}, "run_times": ["a free atom's levels in PySCF, in r²SCAN and then Hartree–Fock, to choose its frozen core, 2 runs (1 atoms): 2 to 3 s each on 16 vCPUs (AMD EPYC).", "all-electron runs of a free atom in PySCF: a search of its configurations in r²SCAN, and then LDA, PBE0, ωB97M-V, Hartree–Fock, MP2 and CCSD(T), 2 runs (1 atoms): 9 to 61 s each on 16 vCPUs (AMD EPYC).", "all-electron runs of the pair at each distance in PySCF: a search of its configurations in r²SCAN, and then LDA, PBE0, ωB97M-V, Hartree–Fock, MP2 and CCSD(T) (2 atoms): 1,807 s on 16 vCPUs (Intel Xeon).", "a search of the pair's configurations, in all-electron Hartree–Fock in PySCF (2 atoms): 131 s on 16 vCPUs (AMD EPYC).", "all-electron r²SCAN single points without spin in PySCF, of the pair and its atoms (2 atoms): 17 s on 16 vCPUs (AMD EPYC)."]}